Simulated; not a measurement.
{"formula": "Hg2GeO4", "space_group": "Fddd", "property": "point defect", "of": {"defect": "interstitial Ge"}, "method": {"name": "r²SCAN+rVV10 supercell at one k-point, searched from several starting structures in PBEsol, relaxed in VASP, given its energies by single points in our DFT code, corrected for its size, and set against HSE06's band edges", "program": "VASP 6.6.1 for the supercells' structures, with our DFT code for their energies, our DFT code for the band edges and the permittivity, and pydefect 0.10.1 for the correction", "known_error": "This sort of defect wasn't checked systematically, but donors' levels deeper than 0.1 eV were 0.4 eV from measured ones on average, and anion vacancies' 0.6 eV; formation energies were 0.5 eV off for Schottky and Frenkel pairs, nearly all in halides, and a like calculation of neutral oxygen vacancies was 0.8 eV off. All those tests but the oxygen vacancies' had VASP's energies for the supercells, and not our DFT code's. The cells weren't relaxed again in our DFT code, which would usually change the energies only slightly."}, "notes": ["Charges from +4 to 0 were calculated, in a supercell of 56 atoms whose images lie 10.2 Å apart. There, at one mean-value k-point, away from Γ, VASP relaxed 19 defect structures with PBEsol, and then, with r²SCAN+rVV10, the best at each charge that the defect held. A relaxation stops, often at its first step in the second functional, once it is predicted to gain under 4 meV more in the first or 8 meV in the second, and that gain is counted. One that runs out of steps may have up to 50 meV left. The size correction (after Kumagai and Oba) uses a static permittivity of 8.8 to 14.6 by axis.", "By these energies the crystal can't form from O₂ at 1000 K and 1 bar (−1.10 eV for O), so, of the growths that its competing phases allow, the one that needs the least of that gas is taken, whether or not it is the best. These energies put the crystal 18 meV per atom above its competing phases of other formulas, which is within the functional's error, so it is taken as level with them, which narrows the chemical potentials' range or fixes them. From its element at 0 K, whatever else that would form, it costs 3.93 eV less.", "The remaining notes are on the crystal's structure and ground state.", "The gap in r²SCAN+rVV10 is typically 20 to 30% too narrow, by our tests."], "caution": "Some of these results are doubtful; see the notes after them.", "values": {"host_band_gap_eV": 2.29, "stable_charges": [4, 2, 1, 0], "further_charges_may_be_stable": true, "transition_levels": [{"charges": "+4/+2", "above_valence_band_eV": 1.26, "below_conduction_band_eV": 1.03}, {"charges": "+2/+1", "above_valence_band_eV": 2.11, "below_conduction_band_eV": 0.18, "kind": "shallow donor"}, {"charges": "+1/0", "above_valence_band_eV": 2.24, "below_conduction_band_eV": 0.04, "kind": "shallow donor"}], "formation_energy_with_fermi_level_at_valence_band_top_eV": {"+4": -1.56, "+3": 0.3, "+2": 0.95, "+1": 3.06, "0": 5.3}, "formation_energy_with_fermi_level_in_mid_gap_eV": 3.01, "growth_for_these_energies": {"chemical_potentials_from_elements_at_0_K_eV": {"Ge": -3.93}, "in_equilibrium_with": ["the phases into which the crystal would decompose, in its place", "solid GeO₂ from the Materials Project", "solid HgO from the Materials Project", "solid Hg₆Ge₂O₇ (structure by analogy)"]}}, "structure": {"origin_choice": 2, "cell": {"a": 6.639, "b": 10.483, "c": 11.529}, "sites": [["Hg", "16f", 0.125, 0.4512, 0.125], ["Ge", "8a", 0.125, 0.125, 0.125], ["O", "32h", 0.0187, 0.268, 0.4584]], "relaxed_in": "r²SCAN+rVV10", "starting_structure": "a measured one from the Crystallography Open Database"}, "ground_state": {"method": "r²SCAN+rVV10", "program": "our DFT code", "energy_above_hull_meV_per_atom": 18, "magnetic_order": "none"}, "notes_on_the_results": {"notes": ["Aligned by the mean electrostatic potential, HSE06's valence-band top lies 0.64 eV below r²SCAN+rVV10's, and its conduction-band bottom 0.28 eV above r²SCAN+rVV10's, whose gap is 1.37 eV with the supercell's settings. These values leave out spin–orbit coupling, which hardly changes the ground state's gap. Unless it is said below, a deep level stays put while those edges move, so its depth changes by that edge's shift.", "The formation energies and levels are from single points in our DFT code with r²SCAN+rVV10, at the same k-point, on the structures that VASP relaxed: the perfect cell's and the defect's at charges of +4, +3, +2, +1 and 0. The elements' energies are our DFT code's too, as the chemical potentials are. The structures, the spins, the orbitals that decide which states count and the band masses are VASP's. So are r²SCAN's own gap and band edges above.", "The level (+4/+2) takes more than one electron at once (negative U), and there the charge +3 lies 0.60 eV higher. The level (+2/+1) is shallow: no deeper state of its electron was found by a search that began in PBEsol, and a hydrogen-like model with a calculated band mass of 0.4 free-electron masses binds it by roughly 0.18 eV. The level (+1/0) is shallow: no deeper state of its electron was found by a search that began in PBEsol, and a hydrogen-like model with a calculated band mass of 0.4 free-electron masses binds it by roughly 0.045 eV.", "At a charge of +2, it has 3 O at 1.85 to 1.91 Å, and one O atom has moved 0.9 Å towards it. At a charge of +4, it has 5 O at 1.76 to 2.00 Å, and one Ge atom has moved 1.3 Å away from it.", "At a charge of +4 and +3 at least one starting structure didn't settle, or rearranged the whole cell, and is left out. No run was made at a negative charge, since the search stops where PBEsol shows no level of the defect's own for more electrons, so such a state isn't ruled out.", "With the Fermi level less than 0.39 eV above the valence-band top its energy is below zero, so it would form until it had pushed the Fermi level back.", "The size correction reaches 3.1 eV, so the energy at a charge of +4 and +3 is less sure. Only its likeliest places were calculated, so a lower one may have been missed. Only the nearest neighbours are listed, so longer bonds may be left out.", "The remaining notes are on the crystal's structure and ground state.", "Learned potentials relaxed some other structures of this formula and put them higher, and DFT didn't calculate them, so one may still be lower."]}, "run_times": {"this_property": ["Our DFT code, r²SCAN single point, 2 runs (14 atoms): 8 s (45 k-points) and 15 s (6×6×6 k-mesh) on 4 vCPUs (AMD EPYC).", "Our DFT code, r²SCAN single point with band energies, 3 runs (14 atoms): from 8 s (45 k-points, bands at 12 k-points) to 14 s (45 k-points, bands at 58 k-points) on 4 vCPUs (AMD EPYC), summing to 33 s.", "Our DFT code, HSE06 single point with band energies (14 atoms, 105 k-points, bands at 3 k-points): 2.0 min on 16 vCPUs (AMD EPYC).", "Our DFT code, r²SCAN DFPT Γ-point phonons, permittivity and Born charges with their ground state (14 atoms, 5×5×5 k-mesh, further k-points of its own for the field's response): 86 s on 16 vCPUs (AMD EPYC).", "pydefect, finite-size charge corrections, 18 runs: 1 to 3 s each on 4 vCPUs (AMD EPYC), summing to 38 s.", "Our DFT code, r²SCAN+rVV10 single point, 6 runs (1 k-point): from 16 s (57 atoms, charged cell) to 44 s (56 atoms) on 4 vCPUs (Intel Xeon), summing to 2.4 min.", "Our DFT code, r²SCAN+rVV10 single point with band energies (14 atoms, 105 k-points, bands at 4 k-points): 27 s on 4 vCPUs (Intel Xeon).", "Its runs, timed or not, include those on the perfect crystal, and any on an element, but not those behind its hull of competing phases."]}}